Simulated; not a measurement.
{"formula": "Ba2YFeO5", "space_group": "P2_1/c", "property": "band gap", "method": {"name": "HSE06, without phonons or spin–orbit coupling", "program": "dft", "known_error": "In our tests on 44 magnetic insulators of 3d metals, HSE06 missed the measured gap, mostly an edge of absorption, by 0.7 eV on average, and was usually too wide."}, "notes": ["Whether the gap is direct is judged in the zone of the magnetic cell, which is twice as large as the crystal's primitive cell and folds its bands.", "Excitations within a partly filled d shell can absorb light far below this gap.", "The remaining notes are on the crystal's structure and ground state.", "r²SCAN+U can choose the wrong magnetic order, or give one to a crystal that really has none."], "values": {"band_gap_eV": 4.39, "gap_type": "direct", "least_direct_gap_eV": 4.39, "sizes_of_the_largest_moments_within_atomic_spheres_μB": {"Fe": 3.76, "O": 0.18}}, "structure": {"cell": {"a": 7.837, "b": 6.085, "c": 14.631, "beta": 120.41}, "sites": [["Ba", "4e", 0.1127, 0.241, 0.1184], ["Ba", "4e", 0.366, 0.738, 0.3479], ["Y", "4e", 0.138, 0.2516, 0.87], ["Fe", "4e", 0.3411, 0.7353, 0.0837], ["O", "4e", 0.0289, 0.5507, 0.7751], ["O", "4e", 0.1588, 0.735, 0.6314], ["O", "4e", 0.2555, 0.5492, 0.4761], ["O", "4e", 0.2899, 0.046, 0.5212], ["O", "4e", 0.3858, 0.2343, 0.8226]], "relaxed_in": "r²SCAN+U (U = 2.5 eV on Fe)", "starting_structure": "a calculated one from the Materials Project"}, "ground_state": {"method": "r²SCAN+U", "program": "dft", "energy_above_hull_meV_per_atom": 0, "band_gap_eV": 3.27, "magnetic_order": "antiferromagnetic"}, "run_times": {"this_property": ["HSE06 single point with band energies (72 atoms, 4 k-points, bands at 1 k-point, spin-polarised): 1.9 min on 32 vCPUs (AMD EPYC)."]}}